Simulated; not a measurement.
{"formula": "HfPt3Zn2", "space_group": "P-3m1", "property": "electric field gradients and quadrupole couplings", "method": {"name": "r²SCAN", "program": "dft", "known_error": "These runs use's own PAW data, which differ from the ground state's."}, "notes": ["The gradients are for atoms at rest. Vzz is the tensor's principal value of largest size. A coupling is the size of eQVzz/h, for the isotope's tabulated quadrupole moment Q (Stone, IAEA, INDC(NDS)-0833, 2021). A site's number counts its element's sites in the structure's order.", "Spin–orbit coupling is left out, which can move the gradients at and beside Hf and Pt. In our tests it moved some heavy elements' by next to nothing, and Bi's in Bi₂Se₃ by over half."], "caution": "Some of these results are doubtful; see the notes after them.", "structure": {"cell": {"a": 4.432, "c": 11.013}, "sites": [["Hf", "2d", "1/3", "2/3", 0.1737], ["Pt", "2c", 0, 0, 0.2689], ["Pt", "2d", "1/3", "2/3", 0.4221], ["Pt", "2d", "1/3", "2/3", 0.9216], ["Zn", "1a", 0, 0, 0], ["Zn", "1b", 0, 0, 0.5], ["Zn", "2d", "1/3", "2/3", 0.6647]], "relaxed_in": "r²SCAN", "starting_structure": "a calculated one from the Alexandria database"}, "values": {"sites": {"Hf": {"Vzz_1e21_V_per_m2": -5.19, "asymmetry": 0.0, "isotope": "177Hf", "quadrupole_coupling_size_MHz": 423, "highest_NQR_line_MHz": 90.6}, "Pt1": {"Vzz_1e21_V_per_m2": -0.4, "asymmetry": 0.0, "Vzz_axis": "along c (towards a neighbouring Zn)"}, "Pt2": {"Vzz_1e21_V_per_m2": 10.5, "asymmetry": 0.0, "Vzz_axis": "along c (along its bonds to Hf and Zn)"}, "Pt3": {"Vzz_1e21_V_per_m2": 1.65, "asymmetry": 0.0, "Vzz_axis": "along c (along its bonds to Hf and Zn)"}, "Zn1": {"Vzz_1e21_V_per_m2": 2.83, "asymmetry": 0.0, "isotope": "67Zn", "quadrupole_coupling_size_MHz": 8.36, "highest_NQR_line_MHz": 2.51}, "Zn2": {"Vzz_1e21_V_per_m2": -2.2, "asymmetry": 0.0, "isotope": "67Zn", "quadrupole_coupling_size_MHz": 6.5, "highest_NQR_line_MHz": 1.95}, "Zn3": {"Vzz_1e21_V_per_m2": 1.82, "asymmetry": 0.0, "isotope": "67Zn", "quadrupole_coupling_size_MHz": 5.37, "highest_NQR_line_MHz": 1.61}}}, "ground_state": {"method": "r²SCAN", "program": "dft", "energy_above_hull_meV_per_atom": 75, "magnetic_order": "none"}, "notes_on_the_results": {"notes": ["At Pt1, a coarser mesh of k-points changes the gradient by 24%.", "At Pt3, a coarser mesh of k-points changes the gradient by 18%.", "By Löwdin's projections in the DFT code, Pt1's d orbitals hold 9.14 electrons, and dxy + dx²−y² − (dxz + dyz)/2 − dz² is −0.06, with z along the axis of Vzz; Pt2's d orbitals hold 9.25 electrons, and dxy + dx²−y² − (dxz + dyz)/2 − dz² is +0.09, with z along the axis of Vzz; Pt3's d orbitals hold 9.07 electrons, and dxy + dx²−y² − (dxz + dyz)/2 − dz² is 0.00, with z along the axis of Vzz. These counts move charge from anions to cations, so they compare only between sites with like neighbours, and to about 0.03 electron. A positive imbalance makes Vzz more positive, but uneven p orbitals, which aren't counted, often outweigh it.", "The gradient at Pt1, Pt2 and Pt3 is what is left of large parts that cancel.", "At Hf, Zn1, Zn2 and Zn3, a coarser mesh of k-points may change the gradient by up to a quarter, or by 0.04 × 10²¹ V/m² where it is small.", "We haven't compared a gradient at Pt1, Pt2 and Pt3 with measurement, so the known error doesn't cover it."]}, "run_times": {"this_property": ["r²SCAN single point with electric field gradients (12 atoms, 1,125 k-points): 76 s on 4 vCPUs (Intel Xeon).", "r²SCAN single point with electric field gradients on a coarser k-mesh as a check (12 atoms, 605 k-points): 30 s on 4 vCPUs (Intel Xeon).", "r²SCAN single point (12 atoms, 605 k-points): 81 s on 4 vCPUs (Intel Xeon).", "Together these used 12 vCPU-minutes."]}}